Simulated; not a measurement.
{"formula": "Sr4Zr3O10", "space_group": "I4/mmm", "property": "Seebeck coefficient against doping and temperature", "of": {"carriers": "electrons"}, "method": {"name": "Boltzmann equation at a constant relaxation time, on r²SCAN's bands with spin–orbit coupling", "program": "The DFT code and BoltzTraP2 26.3.1", "known_error": "In our only tests with gaps over 1 eV in r²SCAN, on three oxides and TiCoSb, whose gaps reach 2.2 eV, it fell short of all 14 measured coefficients, typically by a third. Our checks add no k-points between the lines that a note describes, so a value can occasionally be off by several times what they show, above all where many bands cross near an edge, as in a supercell."}, "notes": ["Each mass is that of one parabolic band with as many electrons and the same conductivity or Seebeck coefficient.", "While one sign of carrier conducts, the coefficient depends on how the relaxation time changes with energy, and not on its length. The second set of values has scattering in proportion to the density of states, which in doped crystals missed measurements by more, nearly always falling short, and sometimes had the wrong sign.", "Doping only moves the Fermi level in the static crystal's bands, which is crude at 10²¹ per cm³. Phonon drag and polarons are left out, and whether the crystal can be so doped or so heated isn't calculated.", "The remaining notes are on the crystal's structure and ground state.", "The gap in r²SCAN is typically 20 to 30% too narrow, by our tests."], "caution": "Some of these results are doubtful; see the notes after them.", "values": {"net_doping_per_cm3": [1e+18, 1e+19, 1e+20, 1e+21], "seebeck_coefficient_microvolt_per_K": {"300 K": [-477, -282, -112, -32], "600 K": [-561, -364, -174, -62], "900 K": [-612, -414, -221, -91]}, "seebeck_coefficient_with_scattering_by_density_of_states_microvolt_per_K": {"300 K": [-441, -245, -81, 15], "600 K": [-522, -325, -141, 11], "900 K": [-565, -368, -175, -9]}, "seebeck_coefficient_by_axis_microvolt_per_K": {"a": {"300 K": [-478, -282, -112, -29], "600 K": [-561, -364, -174, -58], "900 K": [-610, -413, -220, -88]}, "c": {"300 K": [-408, -215, -66, -143], "600 K": [-569, -378, -259, -174], "900 K": [-796, -601, -432, -182]}}, "conductivity_over_relaxation_time_1e18_per_ohm_m_s": {"300 K": [0.05, 0.5, 4.9, 37], "600 K": [0.049, 0.48, 4.8, 36], "900 K": [0.046, 0.46, 4.5, 35]}, "conductivity_over_relaxation_time_by_axis_1e18_per_ohm_m_s": {"a": {"300 K": [0.074, 0.74, 7.4, 53], "600 K": [0.072, 0.72, 7.1, 52], "900 K": [0.069, 0.69, 6.7, 51]}, "c": {"300 K": [0.00083, 0.0074, 0.043, 3.1], "600 K": [0.00053, 0.0052, 0.044, 3.5], "900 K": [0.00083, 0.0083, 0.094, 3.7]}}, "fermi_level_above_the_conduction_band_bottom_eV": {"300 K": [-0.08, -0.02, 0.08, 0.39], "600 K": [-0.21, -0.09, 0.06, 0.37], "900 K": [-0.37, -0.19, 0.01, 0.35]}, "conductivity_mass_in_electron_masses": {"300 K": [0.57, 0.57, 0.57, 0.77], "600 K": [0.58, 0.58, 0.59, 0.78], "900 K": [0.61, 0.61, 0.63, 0.8]}, "seebeck_mass_in_electron_masses": {"300 K": [0.88, 0.88, 0.89, 1.1], "600 K": [0.85, 0.84, 0.82, 1.1], "900 K": [0.83, 0.83, 0.83, 1.1]}, "highest_power_factor_over_relaxation_time_1e10_W_per_m_K2_s": {"300 K": 6.2, "600 K": 15, "900 K": 29}, "doping_at_that_power_factor_per_cm3": {"300 K": 8e+19, "600 K": 1e+20, "900 K": 1e+21}, "seebeck_coefficient_at_that_power_factor_microvolt_per_K": {"300 K": -124, "600 K": -156, "900 K": -91}, "with_a_coefficient_of_at_least_100_microvolt_per_K": {"highest_power_factor_over_relaxation_time_1e10_W_per_m_K2_s": {"900 K": 27}, "doping_at_that_power_factor_per_cm3": {"900 K": 7e+20}, "seebeck_coefficient_at_that_power_factor_microvolt_per_K": {"900 K": -101}}, "gap_of_these_bands_eV": 3.82}, "structure": {"cell": {"a": 4.142, "c": 29.234}, "sites": [["Sr", "4e", 0, 0, 0.2958], ["Sr", "4e", 0, 0, 0.4302], ["Zr", "2a", 0, 0, 0], ["Zr", "4e", 0, 0, 0.1428], ["O", "4c", 0, 0.5, 0], ["O", "4e", 0, 0, 0.071], ["O", "4e", 0, 0, 0.2138], ["O", "8g", 0, 0.5, 0.1413]], "relaxed_in": "r²SCAN", "starting_structure": "a calculated one from the Alexandria database"}, "ground_state": {"method": "r²SCAN", "program": "dft", "energy_above_hull_meV_per_atom": 40, "magnetic_order": "none"}, "notes_on_the_results": {"notes": ["The bands have a gap of 3.82 eV, against a gap of 3.82 eV without spin–orbit coupling.", "The sums count the calculated bands' states within 1.2 eV of the band edges, with BoltzTraP2's limit on the Fermi function's argument (fd._FD_XMAX) set to 60. For the second set, our script finds the mean squared velocity at each energy in bins of 0.005 meV, on up to eight randomly shifted k-meshes.", "BoltzTraP2 interpolated the bands from 158 k-points that symmetry leaves distinct, and misses further points near the edges by about 2 meV. The crystal's lattice planes lie up to 14.6 Å apart, so each k-point near a band edge was put on a line of 12 across the zone, at right angles to those planes. As a check, the sums were repeated with lines of half as many, and with a Fourier series that is smoother from one line to the next, each time with other random shifts. That changes the given tables of Seebeck coefficients and conductivities by 4% or less, with a coefficient's size taken as at least 86 μV/K and at most 500.", "The values without an axis are for grains of all orientations side by side. It can conduct under 5% as well along c as it does at best, so the coefficient there is of little use.", "The highest power factor is sought among the dopings of 10¹⁷ to 10²¹ per cm³ that give the coefficient the carriers' own sign, and leave the Fermi level within 0.5 eV of the gap. At 900 K it is still rising at one of those limits. At 900 K its coefficient is under 100 μV/K in size, so the carriers' own conduction of heat would leave a poor thermoelectric.", "The remaining notes are on the crystal's structure and ground state.", "Another structure of this formula, one from the Materials Project in space group Pbca, lies 35 meV per atom below the crystal."]}, "run_times": {"this_property": ["r²SCAN+SOC single point with band energies, 3 runs (17 atoms, 49 k-points): from 13 s (bands at 8 k-points) to 47 s (bands at 53 k-points) on 16 vCPUs (Intel Xeon), summing to 82 s.", "r²SCAN+SOC single point with band energies (17 atoms, 49 k-points, bands at 113 k-points): 46 s on 16 vCPUs (Intel Xeon).", "BoltzTraP2, band interpolation and Boltzmann transport, 3 runs (17 atoms, 22 bands): from 30 s (158 irreducible k-points) to 32 s (93 irreducible k-points) on 4 vCPUs (Intel Xeon), summing to 93 s.", "Together these used 40 vCPU-minutes."]}}